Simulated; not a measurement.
{"formula": "BaCaPt", "space_group": "P4/nmm", "property": "relaxed structure and formation energy", "method": {"name": "r²SCAN", "program": "our DFT code", "known_error": "On alloys and other crystals with few anions or none in our tests, it missed measured formation enthalpies by 0.05 eV per atom and volumes by 1.5% on average. Its competing phases and elements may have used any of our builds. Put on one zero, their energies agreed within 0.13 meV per atom in nine of ten, but about one magnetic run in fifty ended in another state."}, "notes": ["A learned potential took the relaxation's first steps, and DFT finished it. No distortion of lower symmetry was looked for, except any that an order of spins or orbitals brings, so the crystal may be unstable against one.", "The values with spin–orbit coupling rest on a further run, with no atom moved. All the others leave it out. In our tests on six compounds, our DFT code and VASP differed by 0.01 eV per atom on average in the coupling's effect on the formation energy.", "The hull is built from a list of measured and predicted phases of these elements, in the same method. Most of those were relaxed by a learned potential and then loosely by DFT, which in a few left the potential's cell as it was.", "In our tests the cohesive energies of 22 transition metals missed by 0.4 eV per atom on average, and a compound carries its elements' errors in proportion.", "The states at the Fermi level are averaged over about 0.1 eV.", "The formation energy is relative to bcc Ba, fcc Ca and fcc Pt.", "Our list of phases has no other structure of this formula, so none was compared."], "structure": {"origin_choice": 2, "cell": {"a": 4.819, "c": 8.097}, "sites": [["Ba", "2c", 0.25, 0.25, 0.3659], ["Ca", "2a", 0.75, 0.25, 0], ["Pt", "2c", 0.25, 0.25, 0.7802]], "relaxed_in": "r²SCAN", "before_relaxation": {"source": "a calculated one from the Alexandria database", "space_group": "P4/nmm", "origin_choice": 2, "cell": {"a": 4.839, "c": 8.191}, "sites": [["Ba", "2c", 0.25, 0.25, 0.3639], ["Ca", "2a", 0.75, 0.25, 0], ["Pt", "2c", 0.25, 0.25, 0.7808]]}}, "values": {"formation_energy_eV_per_atom": -0.718, "energy_above_hull_meV_per_atom": 51, "cohesive_energy_eV_per_atom": 3.99, "band_gap_eV": 0.0, "states_at_fermi_level_per_eV_per_atom": 0.41, "unenhanced_sommerfeld_coefficient_mJ_per_K2_per_mol_of_atoms": 0.97, "density_g_per_cm3": 6.58, "volume_Å3_per_atom": 31.34, "magnetic_order": "none", "formation_energy_with_spin_orbit_eV_per_atom": -0.686, "band_gap_with_spin_orbit_eV": 0.0, "states_at_fermi_level_with_spin_orbit_per_eV_per_atom": 0.39, "dimensions_of_bonding": 3, "is_polar": false, "nearest_neighbours_Å": {"Ca–Pt": 3.0, "Ba–Pt": 3.35}, "neighbours": {"Ba": "5 Pt (1 at 3.35 and 4 at 3.61 Å), 4 Ca at 3.82 Å and 4 Ba at 4.04 Å", "Ca": "4 Pt at 3.00 Å, 4 Ca at 3.41 Å and 4 Ba at 3.82 Å [distorted cuboctahedron]", "Pt": "4 Ca at 3.00 Å and 5 Ba (1 at 3.35 and 4 at 3.61 Å)"}, "lowest_mixture_of_other_formulas": [{"formula": "Ba2Pt", "space_group": "R-3m", "share_of_atoms": 0.5, "formation_energy_eV_per_atom": -0.723, "structure_is_from": "Alexandria"}, {"formula": "Ca7Pt3", "space_group": "Pnma", "share_of_atoms": 0.333, "formation_energy_eV_per_atom": -0.769, "structure_is_by_analogy": true}, {"formula": "Ca3Pt2", "space_group": "R-3", "share_of_atoms": 0.167, "formation_energy_eV_per_atom": -0.911, "structure_is_from": "the Materials Project"}], "energy_above_that_mixture_meV_per_atom": 51}, "notes_on_the_results": {"notes": ["The relaxed crystal is itself among the listed phases, one from Alexandria.", "No lower state came from starting with parallel spins."]}, "run_times": {"relaxation_and_ground_state": ["The learned potential PET-MAD, first guess at the structure, which DFT may not use (6 atoms): 21 s on 4 vCPUs (AMD EPYC).", "Our DFT code, r²SCAN single point, 5 runs (6 atoms): from 12 s (150 k-points, light settings) to 25 s (486 k-points) on 4 vCPUs (Intel Xeon), summing to 98 s.", "Our DFT code, r²SCAN relaxation (6 atoms, 192 k-points, 6 steps): 39 s on 4 vCPUs (Intel Xeon).", "Our DFT code, r²SCAN single point with band energies (6 atoms, 256 k-points, bands at 126 k-points): 28 s on 4 vCPUs (Intel Xeon).", "Our DFT code, r²SCAN single point with density of states (6 atoms, 108 k-points, 864-point k-mesh for the density of states): 33 s on 4 vCPUs (Intel Xeon).", "Our DFT code, r²SCAN+SOC single point with density of states (6 atoms, 108 k-points, 864-point k-mesh for the density of states): 18 s on 16 vCPUs (Intel Xeon).", "Together these used 19 vCPU-minutes."]}}